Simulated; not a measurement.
{"formula": "Sr2GdRuO6", "space_group": "C2/m", "property": "Mössbauer parameters", "of": {"nucleus": "155Gd"}, "method": {"name": "r²SCAN", "program": "dft", "known_error": "In our tests its isomer shifts missed 17 measured ones by 0.02 mm/s on average, of a range of 0.7."}, "notes": ["The parameters are for atoms at rest. Velocities are for the γ ray of 86.5 keV. The coupling is eQVzz, for the ground level's tabulated quadrupole moment Q of +1270 mb (Stone, IAEA, INDC(NDS)-0833, 2021).", "The isomer shift is against a source in SmPd₃, from the density at the nucleus by a straight line that is fitted to the measured shifts of 17 sites. Thirteen of those sites are in closely related silicides, and none is in an oxide. In our tests on three metals, Vzz was 0.4 to 1.6 times the measured one.", "Spin–orbit coupling is left out, which can move the gradients at and beside Gd. In our tests it moved some heavy elements' by next to nothing, and Bi's in Bi₂Se₃ by over half.", "The gradients are those of the magnetic state, whose order, uneven filling of the orbitals or slight distortion can give a site a gradient or an asymmetry that the structure's symmetry forbids.", "The remaining notes are on the crystal's structure and ground state.", "A real form can lie above another if it is made at high pressure or temperature. DFT can also misrank two forms, as r²SCAN puts rutile above anatase, and hcp Co above bcc.", "r²SCAN can choose the wrong magnetic order, or give one to a crystal that really has none."], "caution": "The crystal's structure or ground state is in some doubt; see the notes after the results.", "structure": {"cell": {"a": 9.981, "b": 5.8, "c": 5.873, "beta": 124.83}, "sites": [["Sr", "4i", 0.2463, 0, 0.7342], ["Gd", "2a", 0, 0, 0], ["Ru", "2d", 0, 0.5, 0.5], ["O", "4i", 0.27, 0, 0.1867], ["O", "8j", 0.0468, 0.2642, 0.317]], "relaxed_in": "r²SCAN", "starting_structure": "a calculated one from the Materials Project"}, "values": {"sites": {"Gd": {"isomer_shift_mm_per_s": 0.43, "quadrupole_coupling_mm_per_s": -2.5, "Vzz_1e21_V_per_m2": -5.68, "asymmetry": 0.35, "Vzz_axis": "at 46° to its shortest bond (to O)"}}}, "ground_state": {"method": "r²SCAN", "program": "dft", "energy_above_hull_meV_per_atom": 6, "magnetic_order": "antiferromagnetic"}, "notes_on_the_results": {"notes": ["No hyperfine field is given, since in our tests at Eu and Gd its contact part was 3 to 8 times the whole measured field.", "The remaining notes are on the crystal's structure and ground state.", "The crystal lies 6 meV per atom above another structure of this formula, one from the Materials Project in space group P2_1/c.", "Without a U, the gap in r²SCAN of a compound with moments on an open d shell can be several times too narrow.", "The ground state leaves out spin–orbit coupling, which is strong on Ru, and can change or remove the moments, and with them the order and any gap."]}, "run_times": {"this_property": ["r²SCAN single point with electric field gradients (20 atoms, 150 k-points, spin-polarised): 92 s on 16 vCPUs (AMD EPYC)."]}}